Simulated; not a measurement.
{"property": "migration barrier of a dopant or an impurity", "host": "HfSiO4", "host_structure": "zircon-type", "guest": "He", "defect": "interstitial He", "charge": 0, "unpaired_electrons": 0, "choice_of_charge": "Only this charge was tried. It needn't be the stable one at a given Fermi level.", "definition": "The highest point of the lowest path that was found on which the guest can travel without end in at least one direction, counted from the defect's lowest form (a form is a relaxed local minimum), at a fixed charge and spin. As for diffusion in equilibrium, the path needn't pass through that form, though a guest that starts there has to get out of it first. The guest may take a host atom's site while that atom stays beside it (within 3.3 Å for the lowest form, unless the path has a lower one, and about 4.7 Å on the way, or 0.3 Å more in the larger cell). It leaves out the energy to form the defect, and any trapping at others.", "method": "Plane-wave PAW DFT in our DFT code, on the host's r²SCAN lattice, with the supercell fixed and all atoms free. Forms were relaxed from many starts and joined by climbing-image elastic bands, in r²SCAN at 420 eV, in 96 sites with one mean-value k-point. The search then went on from its low forms and hops in 324 sites with the Γ point. In all it took 54 relaxations and 28 bands in r²SCAN. r²SCAN's barrier is from single points on the deciding structures, at 520 eV with one mean-value k-point. HSE06's adds to each of those the change from r²SCAN to HSE06 in the 96-site cell, where both relaxed the forms and the bands. HSE06 had no search of its own. The barrier has no spin polarisation. Single points at 420 eV, with the searches' k-points, then tested the lowest form and the highest saddle against r²SCAN's triplet and, if that lay under 2.5 eV above, against a start with opposite spins. Warnings about magnetism can come from those. There is no zero-point, thermal, spin–orbit or added dispersion term.", "known_errors": "Against measured barriers of interstitials, r²SCAN missed 13 in covalent semiconductors, mostly silicon, by 0.11 eV on average (at worst 0.75 too low); 5 of H, Li and He in TiO₂, SnO₂ and In₂O₃ by 0.42 eV on average (at worst 1.15 too low); and 10 loosely measured ones, most in nitrides, by 0.43 eV on average (at worst 1.15 too low). HSE06 did about as well. None was of a halogen or in HfO₂, ZrO₂ or Al₂O₃, and a measured barrier can include trapping or be along a harder direction. The search can miss a lower form or path. A second one, with other random starts and twice the effort, moved 3 of 97 barriers by over 0.1 eV. VASP, on the same structures, came within 0.02 eV of 18 r²SCAN barriers of closed-shell defects in hosts with a gap, on average, and 0.11 at worst.", "migration_barrier_eV": {"r2SCAN": 0.06, "HSE06": 0.05}, "r2SCAN_barrier_is_for_travel": "along [0 0 1]", "directions": {"about": "These are r²SCAN's as relaxed, and those by extent count from form A. Directions and planes are in the conventional cell, and stand for their equivalents, which together may span more dimensions than one path does. All but the lowest had a lighter search, and so are upper bounds.", "r2SCAN_barriers_by_extent_of_travel_eV": {"along [0 0 1]": 0.06, "in all three dimensions": 0.44}}, "path": {"about": "Structures and energies here are r²SCAN's as relaxed, before the final single points, and energies count from form A. A letter stands for all of a form's copies by symmetry, and a hop may be taken either way. Up to five of the lowest forms are listed, with those on the path. Other atoms than those named may lie well off their sites.", "forms": {"A": {"r2SCAN_energy_eV": 0.0, "is": "He between the sites. Nearest to the guest are 6 O at 1.99 to 2.32 Å and 2 Si at 2.40 Å."}}, "hops": [{"hop": 1, "between": ["A", "A"], "largest_moves": "He by 1.5 Å", "r2SCAN_energies_along_it_eV": [0.0, 0.05, 0.06, 0.05, 0.0], "is_the_highest": true}], "a_sequence_of_hops_that_repeats": [1], "at_the_highest_saddle": "Nearest to the guest are 4 O at 2.01 to 2.07 Å, 1 Si at 2.36 Å and 1 Hf at 2.38 Å."}, "r2SCAN_as_relaxed_by_sites_in_the_supercell_eV": {"96": 0.06, "324": 0.06, "96, for the larger cell's form and saddle": 0.06}, "structures": {"about": "The cells are the host's r²SCAN ones. The atoms are those within 4.5 Å of the guest, in Å from it, as r²SCAN relaxed them. The saddle needn't lie beside the lowest form.", "space_group": "I4_1/amd (141)", "conventional_cell_ang": [[6.582, 0.0, 0.0], [0.0, 6.582, 0.0], [0.0, 0.0, 5.971]], "supercell_ang": [[-9.872, 9.872, 8.957], [9.872, -9.872, 8.957], [9.872, 9.872, -8.957]], "lowest_form": ["He 0.00 0.00 0.00", "O -0.31 -1.93 0.34", "O -0.31 1.93 -0.34", "O 1.81 -0.43 -1.16", "O 1.81 0.43 1.16", "O -1.44 -0.44 -1.76", "O -1.44 0.44 1.77", "Si -1.50 -1.71 -0.74", "Si -1.50 1.71 0.74", "Hf 1.80 1.68 -0.74", "Hf 1.80 -1.68 0.75", "Hf -1.50 1.66 -2.22", "Hf -1.50 -1.66 2.23", "O 0.58 1.64 -2.64", "O 0.58 -1.64 2.65", "O -2.72 1.65 -0.33", "O -2.72 -1.65 0.33", "Si 1.80 -1.65 -2.24", "Si 1.80 1.65 2.24", "O 1.82 -2.87 -1.17", "O 1.82 2.87 1.17", "O 0.58 -1.66 -3.31", "O 0.58 1.66 3.31", "O -1.55 -2.88 -1.86", "O -1.55 2.88 1.86", "O 3.87 1.66 -0.33", "O 3.87 -1.66 0.34", "O 1.82 3.73 -1.16", "O 1.82 -3.73 1.17", "O 3.01 1.65 -2.65", "O 3.01 -1.65 2.66", "Hf -1.49 -1.65 -3.73", "Hf -1.49 1.65 3.73", "O -1.50 0.43 -4.13", "O -1.50 -0.43 4.13", "Si 1.79 1.64 -3.73", "Si 1.79 -1.64 3.73", "O -1.54 3.75 -1.85", "O -1.54 -3.75 1.85"], "highest_saddle": ["He 0.00 0.00 0.00", "O -0.44 1.92 0.43", "O 1.92 -0.44 -0.43", "O -0.43 -1.73 1.06", "O -1.73 -0.43 -1.07", "Si -1.67 -1.67 0.00", "Hf 1.68 1.68 0.00", "O 1.61 0.45 1.88", "O 0.45 1.61 -1.88", "Hf 1.69 -1.65 1.48", "Hf -1.65 1.69 -1.49", "Si -1.64 1.72 1.49", "Si 1.72 -1.64 -1.49", "O -1.59 0.46 2.52", "O 0.46 -1.59 -2.52", "O -2.85 1.67 0.42", "O 1.67 -2.85 -0.42", "O -2.86 -1.65 1.09", "O -1.65 -2.86 -1.09", "Hf -1.63 -1.63 2.97", "Hf -1.63 -1.63 -2.98", "Si 1.65 1.66 2.98", "O 0.45 -1.63 3.39", "Si 1.66 1.65 -2.98", "O -1.63 0.45 -3.39", "O 1.69 2.88 1.91", "O 2.88 1.69 -1.91", "O 3.74 1.68 0.42", "O 1.68 3.74 -0.42", "O -1.68 2.90 2.61", "O 2.90 -1.68 -2.61", "O 3.77 -1.66 1.10", "O -1.66 3.77 -1.10", "O 0.44 1.68 4.05", "O 1.68 0.44 -4.06", "O 1.67 -3.71 1.91", "O -3.71 1.67 -1.91"]}, "warnings_in_any_run_including_those_set_aside": {"cutoff_below_recommended": "The cutoff of 420 eV is below the recommended 700 eV.", "changed_orbitals": "An atom's p, d or f electrons moved to other orbitals or atoms between two SCF runs.", "lost_moment": "An atom or the cell lost its initial magnetic moment."}, "run_times": ["a first look at one charge, with several r²SCAN relaxations side by side, in our DFT code (97 atoms): 229 s on 16 vCPUs (AMD EPYC).", "a stretch of the search, which is many r²SCAN relaxations and elastic bands, in our DFT code, 2 runs (97 to 325 atoms): 2,427 to 2,771 s each on 16 vCPUs (AMD EPYC).", "r²SCAN single point, in our DFT code, 2 runs (97 atoms): 25 to 33 s each on 16 vCPUs (AMD EPYC).", "r²SCAN single point, at the higher cutoff and on the finer mesh, in our DFT code, 2 runs (325 atoms): 155 to 180 s each on 16 vCPUs (AMD EPYC).", "relaxations in r²SCAN and then in HSE06, in our DFT code (97 atoms): 235 s on 16 vCPUs (AMD EPYC).", "elastic bands in r²SCAN and then in HSE06, with their ends' relaxations, in our DFT code (97 atoms): 591 s on 16 vCPUs (AMD EPYC).", "HSE06 single point, in our DFT code (97 atoms): 167 s on 16 vCPUs (AMD EPYC).", "r²SCAN single points that test a closed shell against spin-polarised states, in our DFT code, 3 runs (97 to 325 atoms): 67 to 404 s each on 16 vCPUs (AMD EPYC)."]}